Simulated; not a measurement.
{"formula": "CuCoO2", "space_group": "R-3m", "property": "spin–orbit splittings at the band edges", "method": {"name": "r²SCAN with spin–orbit coupling", "program": "dft", "known_error": "In our tests on 11 semiconductors with no atom heavier than tellurium, r²SCAN's split-off energies were typically 5% under the measured ones (in Carrier and Wei, arXiv:cond-mat/0403409), while its gaps are usually too narrow, and its spin splittings have had only one test against measurement (Sakano et al., arXiv:1205.3005)."}, "notes": ["The bands, and so the gap, were made self-consistent with spin–orbit coupling, with no atom moved.", "The crystal has an inversion, which with time reversal keeps every level twofold, so no band's spins are split.", "Coordinates of k are in the reciprocal axes of the conventional cell.", "The remaining notes are on the crystal's structure and ground state.", "r²SCAN+U puts Cu's and Ag's filled d levels too high, so such a compound's gap is typically 0.8 to 1.5 eV too narrow, and can close."], "caution": "The crystal's structure or ground state is in some doubt; see the notes after the results.", "values": {"r²SCAN_gap_without_the_coupling_eV": 1.04, "r²SCAN_gap_with_the_coupling_eV": 1.03, "valence_top_at": "near k = (0.3, 0.31, 1.46)", "conduction_bottom_at": "near k = (0, 0.32, 0.92)", "valence_spin_splitting_meV": 0, "valence_spin_splitting_coefficient_α_eV_Å": 0, "conduction_spin_splitting_meV": 0, "conduction_spin_splitting_coefficient_α_eV_Å": 0}, "structure": {"cell": {"a": 2.837, "c": 16.889}, "sites": [["Cu", "3a", 0, 0, 0], ["Co", "3b", 0, 0, 0.5], ["O", "6c", 0, 0, 0.1088]], "relaxed_in": "r²SCAN+U (U = 2.3 eV on Co)", "starting_structure": "a calculated one from the Materials Project"}, "ground_state": {"method": "r²SCAN+U", "program": "dft", "energy_above_hull_meV_per_atom": 0, "magnetic_order": "none"}, "notes_on_the_results": {"notes": ["Without the coupling, neither edge is a threefold level that lies clear of the other bands, so no split-off energy is given.", "The remaining notes are on the crystal's structure and ground state.", "One compound that might be among its lowest competing phases, Cu₅Co₁₉O₃₂ (structure by analogy, space group R3m, with 56 atoms in its primitive cell), went uncalculated, so the energy above the hull may be too low."]}, "run_times": {"this_property": ["r²SCAN single point, 2 runs (4 atoms): 4 s (256 k-points) and 7 s (1,323 k-points) on 4 vCPUs (Intel Xeon).", "r²SCAN single point with band energies, 3 runs (4 atoms, 256 k-points): from 4 s (bands at 37 k-points) to 7 s (bands at 158 k-points) on 4 vCPUs (Intel Xeon), summing to 16 s.", "r²SCAN+SOC single point with band energies (4 atoms, 256 k-points, with a search for the band edges over many further k-points): 8 s on 4 vCPUs (Intel Xeon).", "Together these used 2.3 vCPU-minutes."]}}